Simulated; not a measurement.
{"formula": "Na2SmBiSe4", "space_group": "P2/m", "property": "orbital make-up of the electronic states", "method": {"name": "r²SCAN+rVV10, with Löwdin's projections of the states", "program": "our DFT code", "known_error": "In our tests on 61 crystals, our DFT code and VASP agreed within 0.05 eV on a centre and 1 point on a share nine times in ten, but another choice of orbitals often changes a share by 10 to 60% of itself, and typically moves a centre by 0.1 eV, or by 0.3 for an early metal's d and 0.7 for a metal's p."}, "notes": ["Our DFT code projects the states on free atoms' orbitals, made orthogonal by Löwdin's method, and our own script averages over energy, so counts and shares are approximate.", "A shell's centre is the mean energy of the middle 80% of its filled states, over all its element's atoms, and its marks are the means around their 10% and 90% points. Its count includes its share of the bonds, so a formally empty shell has one too.", "Energies are from the valence-band top, and states are counted down to −17 eV. A shell may have gaps between its marks, so its centre is a mean and needn't be a level. Weight in a distant band can pull a mark far out, and the centre too.", "The shares of the highest filled and the lowest empty state are means over any states that are degenerate with them. Those within 0.3 eV can differ, since a flatter band nearby can outweigh that state.", "The rest of the states lies in shells that aren't named, such as most elements' outer s, or in no orbital, as between the atoms. Most metals' empty p shells aren't projected on, so their neighbours' counts and shares take in part of that weight.", "The d shell of Sm is wide enough to take in part of the neighbours' states, so its weight in the filled states can be too high.", "These states are calculated without spin–orbit coupling, which would split Bi 6p and Se 4p.", "The remaining notes are on the crystal's structure and ground state.", "Sm is calculated as trivalent, with its 4f electrons held in the core, so their moment and levels are left out. Its PAW file is pslibrary's, regenerated with an added f projector that was set by agreement with VASP.", "Sm's empty 4f level may really lie below the conduction band, and narrow the gap.", "Without spin–orbit coupling, the gap in r²SCAN+rVV10 of a compound of Pb, Bi or Po can be far wider than the real one, as it is in PbTe and Bi₂Te₃.", "With spin–orbit coupling a gap in r²SCAN+rVV10 is usually too narrow, so it needn't be nearer the real one than the gap without.", "The ground state's values with spin–orbit coupling are our DFT code's without it, plus the changes that VASP finds in r²SCAN, since our DFT code can't add it with our PAW files that hold 4f electrons in the core."], "caution": "The crystal's structure or ground state is in some doubt; see the notes after the results.", "structure": {"cell": {"a": 7.271, "b": 4.185, "c": 7.319, "beta": 109.28}, "sites": [["Na", "1a", 0, 0, 0], ["Na", "1e", 0.5, 0.5, 0], ["Sm", "1f", 0, 0.5, 0.5], ["Bi", "1g", 0.5, 0, 0.5], ["Se", "2m", 0.2448, 0, 0.7382], ["Se", "2n", 0.2513, 0.5, 0.259]], "relaxed_in": "r²SCAN+rVV10", "starting_structure": "a calculated one from the Alexandria database"}, "values": {"filled_shells": {"Sm 5d": {"electrons_per_atom": 1.8, "centre_eV": null, "lower_mark_eV": null, "upper_mark_eV": -1.0}, "Bi 6s": {"electrons_per_atom": 2.0, "centre_eV": -9.88, "lower_mark_eV": -13.1, "upper_mark_eV": -2.9}, "Bi 6p": {"electrons_per_atom": 2.2, "centre_eV": null, "lower_mark_eV": null, "upper_mark_eV": -2.1}, "Se 4p": {"electrons_per_atom": 4.8, "centre_eV": -1.73, "lower_mark_eV": -3.4, "upper_mark_eV": -0.6}}, "shares_within_0.3_eV_of_the_valence_band_top_percent": {"Se 4p": 82, "Bi 6s": 12, "Sm 5d": 4, "the rest": 2}, "shares_within_0.3_eV_of_the_conduction_band_bottom_percent": {"Bi 6p": 57, "Se 4p": 16, "Sm 5d": 2, "the rest": 25}, "shares_of_the_highest_filled_state_percent": {"Se 4p": 87, "Bi 6s": 12, "the rest": 1}, "shares_of_the_lowest_empty_state_percent": {"Bi 6p": 58, "Se 4p": 8, "Sm 5d": 2, "the rest": 32}}, "ground_state": {"method": "r²SCAN+rVV10", "program": "our DFT code", "energy_above_hull_meV_per_atom": 2, "magnetic_order_without_4f_moments": "none"}, "notes_on_the_results": {"notes": ["Part of Sm 5d lies far down, among the s bands, which pull its lower mark down to −10.8 eV, and can pull its centre too, which comes out at −2.83 eV, so neither is given as a value.", "Part of Bi 6p lies far down, among the s bands, which pull its lower mark down to −10.3 eV, and can pull its centre too, which comes out at −3.76 eV, so neither is given as a value.", "The remaining notes are on the crystal's structure and ground state.", "The ground state's band edges weren't searched for again with spin–orbit coupling, so its gap with that may be too wide."]}, "run_times": {"this_property": ["Our DFT code, r²SCAN+rVV10 single point with density of states (8 atoms, 96 k-points, 832-point k-mesh for the density of states): 33 s on 16 vCPUs (Intel Xeon)."]}}